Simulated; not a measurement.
{"title": "HF turning OH into H₂O, on amorphous InGaZnO₄ with 6.9 OH per nm², with its F going to Ga", "sort": "an anion's removal by an acid", "process": "chemical etching, by neutral molecules or atoms in a vacuum, with no ions, light or solvent", "equation": "*Ga + *OH + HF(g) → *Ga–F + H₂O(g)", "notation": "A star marks an atom that is bound to the rest of the solid, a dot a dangling bond, and (g) one molecule or atom in the gas.", "surface": "amorphous InGaZnO₄ with 6.9 OH per nm².", "molecules": ["HF, hydrogen fluoride"], "series": [{"series": "A molecule parts over two of the surface's atoms (the proton's relay: none; the surface: amorphous InGaZnO₄ with 6.9 OH per nm²; the atoms to which its halves are drawn: Ga and OH)", "what_changes": "the etchant", "here": "HF"}, {"series": "A molecule parts over two of the surface's atoms (the etchant: HF; the surface: amorphous InGaZnO₄ with 6.9 OH per nm²; the atoms to which its halves are drawn: Ga and OH)", "what_changes": "the proton's relay", "here": "none"}, {"series": "A molecule parts over two of the surface's atoms (the etchant: HF; the proton's relay: none; the atoms to which its halves are drawn: a cation and OH)", "what_changes": "the surface and its site", "here": "amorphous InGaZnO₄ with 6.9 OH per nm²; Ga and OH"}], "method": {"slab": "The slab was cut from a glass that the learned potential PET-MAD-S 1.6 quenched from the melt, and that r²SCAN+rVV10 relaxed to zero stress. Its lower part is held, and carries three split water molecules. That potential placed the water, and annealed the slab, and r²SCAN+rVV10 then chose among several forms. For this record DFT relaxed all but the 49 held atoms of the slab's 105 (Ga₁₂In₁₂Zn₁₂H₁₄O₅₅), in a periodic cell of 10.83 by 10.76 Å at 88° (1.16 nm²) that is 25 Å high.", "dft": "Plane-wave PAW DFT, with a cutoff of 570 eV (around which the plane waves fade out), the Γ point alone, Gaussian smearing of 0.01 eV and a dipole correction. Each gas is one molecule in a box, at the same cutoff. Structures were converged on r²SCAN+rVV10's own forces, to 0.03 eV/Å unless a doubt says otherwise, by our optimiser, in which a learned potential only chooses the next point. Each energy is then a single point with a search for lower electronic states, magnetic ones included. The values in HSE06-D3(BJ), rev-vdW-DF2, RPBE and ωB97M-V are such single points on r²SCAN+rVV10's structures, and not those methods' own minima or saddles. RPBE has no dispersion term, so can put a state that dispersion binds, as it does a large adsorbed molecule, far too high.", "search": "Paths were searched with the potential PET-MAD (PET-MAD-S 1.6, learned from r²SCAN without spin), with D3(BJ) added. From 11 choices of reacting atoms it relaxed 165 poses with the bonds half made, tried to climb from 26 of them to saddles, and drove the bonds from 16 other starts, and found 32 paths, repeats included. The choices were of these sorts: over two bonded atoms; over two atoms that aren't bonded. 8 of the lowest paths were then tried in DFT. The record gives one that runs downhill from the gas if there is one, and otherwise the lowest, preferring those without side reactions. Each saddle has a negative curvature in DFT, and was followed down on both sides. A lower path, or another reaction altogether, may exist. Any barrier between the gas and the path's start wasn't searched for in DFT. Beside those counts, a second search from 40 new starts, with another learned potential, offered DFT two further paths. The lowest product was also sought by a second search, from new starts. DFT also relaxed an adsorbed form that an earlier search had met on this surface, for this step or another. That gave the adsorbed complex, in which the gas lies 5.5 Å from the nearest of the surface's reacting atoms.", "zero_point_terms": "They are harmonic, from the vibrations of 8 atoms at and around the reacting bonds, with all the others held.", "warnings": "The optimiser's points go through the program's interface for dynamics, which can warn of a trajectory's energy whenever the search jumps to an unrelated structure. A real change of electronic state at a given structure shows against its single point, and is then listed as a doubt."}, "known_errors": ["This sort of step hasn't been checked against measurements. Where 17 saddles from the same search were set against experiments, mostly for small molecules on silicon and metals, r²SCAN+rVV10's energy from the gas was off by 0.38 eV on average (70% of their mean size), and too low in 16.", "In a random 44 steps with a whole barrier, a harder search from another seed moved that by a mean 0.04 eV (3%), and lowered no highest saddle by over 0.05 eV, but in two it found only a barrier 0.3 or 0.5 eV (5 or 48%) higher. Of eight with a partial or stray path, it lowered one by 1.05 eV (75% of those barriers' mean). Of 11 with no barrier, it gave a saddle in one. ", "Energies are electronic ones, extrapolated to no smearing, with no zero-point, thermal or entropy terms and no spin–orbit coupling. They hold for this slab and coverage, and the slab's size wasn't varied for this case."], "doubts": ["This is one patch of 1.2 nm² of one glass, whose sites differ from each other and from other patches'."], "reacting_bonds": {"mechanism_searched": "The molecule's F goes to Ga. Its H goes to OH, which leaves as H₂O.", "site_and_mechanism": "over two bonded atoms", "bonds_to_form": ["Ga81–F106", "O66–H107"], "bonds_to_break": ["F106–H107"], "bonds_free_to_break_or_stay": ["O66–Ga81"]}, "outcome": "One saddle was found on the path. The step's largest rise is from the path's end to the products apart.", "values": [{"quantity": "barrier", "definition": "The energy of the saddle less that of the adsorbed complex. The path itself starts 0.05 eV above the latter, and no barrier between those two was calculated.", "eV": {"r²SCAN+rVV10": 0.22, "HSE06-D3(BJ)": 0.45, "rev-vdW-DF2": 0.41, "RPBE": 0.84, "ωB97M-V": 0.19}, "agreement": "The slab's 4 methods with dispersion span 0.26 eV, or 118% of r²SCAN+rVV10's value.", "zero_point_term_to_add_eV": {"r²SCAN+rVV10": 0.06}}, {"quantity": "saddle's energy from the gas", "definition": "The energy of the saddle less that of the reactants apart. It's negative where the saddle lies below the gas's level.", "eV": {"r²SCAN+rVV10": -0.75, "HSE06-D3(BJ)": -0.49, "rev-vdW-DF2": -0.52, "RPBE": 0.17, "ωB97M-V": -0.64}, "agreement": "The slab's 4 methods with dispersion agree on the sign, and span 0.26 eV, or 35% of r²SCAN+rVV10's value. RPBE, without dispersion, has the opposite sign to r²SCAN+rVV10.", "zero_point_term_to_add_eV": {"r²SCAN+rVV10": 0.1}}, {"quantity": "reverse barrier", "definition": "The energy of the saddle less that of the path's end.", "eV": {"r²SCAN+rVV10": 0.39, "HSE06-D3(BJ)": 0.47, "rev-vdW-DF2": 0.45, "RPBE": 0.81, "ωB97M-V": 0.41}, "agreement": "The slab's 4 methods with dispersion span 0.08 eV, or 21% of r²SCAN+rVV10's value.", "zero_point_term_to_add_eV": {"r²SCAN+rVV10": -0.02}}, {"quantity": "largest rise", "definition": "Each method's own largest rise from one state to a later one, between the reactants and the products, among the states that it calculated. In r²SCAN+rVV10 it's from the path's end to the products apart.", "eV": {"r²SCAN+rVV10": 0.8, "HSE06-D3(BJ)": 0.63, "rev-vdW-DF2": 0.61, "RPBE": 0.84, "ωB97M-V": 0.71}, "agreement": "The slab's 4 methods with dispersion span 0.19 eV, or 24% of r²SCAN+rVV10's value.", "zero_point_term_to_add_eV": {"r²SCAN+rVV10": -0.12}}, {"quantity": "adsorption energy", "definition": "The energy of the adsorbed complex less that of the reactants apart. It's negative where the gas binds, before it reacts. Only places near the reacting sites were searched.", "eV": {"r²SCAN+rVV10": -0.97, "HSE06-D3(BJ)": -0.94, "rev-vdW-DF2": -0.93, "RPBE": -0.67, "ωB97M-V": -0.83}, "agreement": "The slab's 4 methods with dispersion agree on the sign, and span 0.14 eV, or 14% of r²SCAN+rVV10's value. RPBE, without dispersion, has the same sign as r²SCAN+rVV10.", "zero_point_term_to_add_eV": {"r²SCAN+rVV10": 0.04}}, {"quantity": "reaction energy", "definition": "The energy of the products apart less that of the reactants apart. It's negative where the step releases energy. The surface after was relaxed from this path's end, and may not be in its lowest form.", "eV": {"r²SCAN+rVV10": -0.34, "HSE06-D3(BJ)": -0.34, "rev-vdW-DF2": -0.36, "RPBE": -0.53, "ωB97M-V": -0.33}, "agreement": "The slab's 4 methods with dispersion agree on the sign, and span 0.03 eV, or 9% of r²SCAN+rVV10's value. RPBE, without dispersion, has the same sign as r²SCAN+rVV10.", "zero_point_term_to_add_eV": {"r²SCAN+rVV10": 0.0}}, {"quantity": "reaction energy to the lowest product found", "definition": "The same equation's energy, to the lowest product of a separate search over sites and conformers, which a learned potential proposed and DFT relaxed. No path to that product was calculated. This case's series take this value. Its route or site: over two bonded atoms. In it Ga83 is bonded to F106, O71, O67 and O78; F106 is bonded to Ga83. r²SCAN+rVV10 chose that product, and in RPBE the record's other one is lower.", "eV": {"r²SCAN+rVV10": -0.39, "HSE06-D3(BJ)": -0.36, "rev-vdW-DF2": -0.35, "RPBE": -0.43, "ωB97M-V": -0.38}, "agreement": "The slab's 4 methods with dispersion agree on the sign, and span 0.04 eV, or 10% of r²SCAN+rVV10's value. RPBE, without dispersion, has the same sign as r²SCAN+rVV10."}, {"quantity": "reaction energy before anything leaves", "definition": "The energy of the path's end less that of the reactants apart.", "eV": {"r²SCAN+rVV10": -1.14, "HSE06-D3(BJ)": -0.96, "rev-vdW-DF2": -0.97, "RPBE": -0.63, "ωB97M-V": -1.04}, "agreement": "The slab's 4 methods with dispersion agree on the sign, and span 0.18 eV, or 16% of r²SCAN+rVV10's value. RPBE, without dispersion, has the same sign as r²SCAN+rVV10.", "zero_point_term_to_add_eV": {"r²SCAN+rVV10": 0.12}}, {"quantity": "desorption energy of what leaves", "definition": "The energy of the products apart less that of the path's end. It includes the surface's relaxation afterwards, and no barrier to it was searched for.", "eV": {"r²SCAN+rVV10": 0.8, "HSE06-D3(BJ)": 0.63, "rev-vdW-DF2": 0.61, "RPBE": 0.1, "ωB97M-V": 0.71}, "agreement": "The slab's 4 methods with dispersion agree on the sign, and span 0.19 eV, or 24% of r²SCAN+rVV10's value. RPBE, without dispersion, has the same sign as r²SCAN+rVV10.", "zero_point_term_to_add_eV": {"r²SCAN+rVV10": -0.12}}], "rate_constants": {"about": "log₁₀ of rates in s⁻¹ over one saddle at one site, by harmonic transition-state theory. Each takes its method's energies, and r²SCAN+rVV10's quantum vibrations of the atoms that the zero-point terms cover, with those under 50 cm⁻¹ raised to that. The spread is that of the methods with dispersion. It isn't the whole error, since tunnelling, other paths, anharmonic motion and the other atoms' entropy are left out. None is given where a barrier is too low for the theory, or from a molecule that the method binds by under 3kT. They haven't been checked against measurements, and aren't rates of growth or etching.", "tables": [{"of": "From the gas over the saddle. It's for a free site and an ideal gas at 1 Torr, and holds while adsorbed molecules mostly desorb again. None is given where they would mostly fill the site. The products lie above this saddle, so the whole step can be far slower.", "rates": [{"celsius": 600, "log10_per_second": {"r²SCAN+rVV10": null, "HSE06-D3(BJ)": 4.1, "rev-vdW-DF2": 4.3, "RPBE": 0.3, "ωB97M-V": null}}]}, {"of": "From the adsorbed complex over the saddle. The molecule can desorb instead, so this doesn't rank gases by how readily they react. The products lie above this saddle, so the whole step can be far slower.", "rates": [{"celsius": 25, "log10_per_second": {"r²SCAN+rVV10": 7.3, "HSE06-D3(BJ)": 3.4, "rev-vdW-DF2": 4.0, "RPBE": -3.2, "ωB97M-V": 7.7}, "spread_in_decades": 4.3}, {"celsius": 250, "log10_per_second": {"r²SCAN+rVV10": 9.3, "HSE06-D3(BJ)": 7.1, "rev-vdW-DF2": 7.4, "RPBE": 3.3, "ωB97M-V": 9.5}, "spread_in_decades": 2.4}, {"celsius": 600, "log10_per_second": {"r²SCAN+rVV10": 10.3, "HSE06-D3(BJ)": 9.0, "rev-vdW-DF2": 9.2, "RPBE": 6.7, "ωB97M-V": 10.5}, "spread_in_decades": 1.5}]}, {"of": "Backwards from the path's end over the saddle. The molecule can desorb instead, so this doesn't rank gases by how readily they react.", "rates": [{"celsius": 25, "log10_per_second": {"r²SCAN+rVV10": 5.7, "HSE06-D3(BJ)": 4.4, "rev-vdW-DF2": 4.7, "RPBE": null, "ωB97M-V": 5.5}, "spread_in_decades": 1.3}, {"celsius": 250, "log10_per_second": {"r²SCAN+rVV10": 8.4, "HSE06-D3(BJ)": 7.6, "rev-vdW-DF2": 7.8, "RPBE": null, "ωB97M-V": 8.2}, "spread_in_decades": 0.8}, {"celsius": 600, "log10_per_second": {"r²SCAN+rVV10": 9.8, "HSE06-D3(BJ)": 9.3, "rev-vdW-DF2": 9.4, "RPBE": null, "ωB97M-V": 9.7}, "spread_in_decades": 0.5}]}]}, "states": {"about": "All of these are r²SCAN+rVV10's, unless a key names another method. An atom's number is its place in the cell, and a bonded neighbour is any atom within about 1.3 times the sum of the covalent radii, which at a saddle can be a mere contact. Energies count from the surface before the step, with any arriving gas far away. An imaginary wavenumber is from DFT's curvature along a direction that the optimiser's model gave, so its size is a lower limit. Stiff vibrations are the harmonic ones above 1300 cm⁻¹, of the atoms around the reacting bonds alone. A slab's gap and edges are those of the whole thin slab at its k-points, surface states and underside included, so they aren't the material's own. Where a molecule has no bound empty level, its LUMO is a state of its box. The dipole is the whole cell's, and is positive where its positive end is on top.", "in_order": [{"state": "the surface before the step", "is": "a minimum", "lengths_Å": {"O66–Ga81": 1.78}, "stiff_vibrations_per_cm": [3726], "bonded_neighbours_Å": {"O66": "H102 0.97, Ga81 1.78", "Ga81": "O66 1.78, O79 1.85, O67 1.86, O69 1.90"}, "bader_charges_e": {"O66": -1.24, "Ga81": 1.92}, "gap_eV": {"r²SCAN+rVV10": 1.91, "HSE06-D3(BJ)": 3.06}, "band_edges_from_the_vacuum_eV": {"r²SCAN+rVV10": {"highest_filled": -5.87, "lowest_empty": -3.96}, "HSE06-D3(BJ)": {"highest_filled": -6.7, "lowest_empty": -3.64}}, "dipole_e_Å": -0.32}, {"state": "the arriving gas", "is": "a molecule of HF", "lengths_Å": {"F106–H107": 0.92}, "stiff_vibrations_per_cm": [4095], "bonded_neighbours_Å": {"F106": "H107 0.92", "H107": "F106 0.92"}, "bader_charges_e": {"F106": -0.72, "H107": 0.72}, "homo_lumo_gap_eV": {"r²SCAN+rVV10": 9.73, "HSE06-D3(BJ)": 10.74}}, {"state": "the adsorbed complex", "is": "a minimum off the path, the lowest that was found with the gas whole, which may lie at another site", "energy_eV": -0.97, "lengths_Å": {"F106–H107": 1.07, "H107–O100": 1.3, "F106–H99": 1.78}, "stiff_vibrations_per_cm": [1326, 1574, 3674], "bonded_neighbours_Å": {"H99": "O61 0.98", "O100": "H101 0.97, In63 2.09", "F106": "H107 1.07", "H107": "F106 1.07"}, "bader_charges_e": {"H99": 0.64, "O100": -1.24, "F106": -0.8, "H107": 0.7, "sum over the atoms from the gas": -0.1}, "gap_eV": {"r²SCAN+rVV10": 2.21, "HSE06-D3(BJ)": 3.34}, "dipole_e_Å": -0.71, "other_bonds_since_the_reactants": "Zn75–O100 parted"}, {"state": "the path's start", "is": "a minimum", "energy_eV": -0.91, "lengths_Å": {"Ga81–F106": 3.21, "O66–H107": 1.31, "F106–H107": 1.06, "O66–Ga81": 1.85}, "other_bonds_since_the_reactants": "Ga70–F106 formed"}, {"state": "the saddle", "is": "a saddle", "energy_eV": -0.75, "lengths_Å": {"Ga81–F106": 2.79, "O66–H107": 1.01, "F106–H107": 1.56, "O66–Ga81": 1.9}, "angles_deg": {"H107–F106–Ga81": 56, "O66–Ga81–F106": 59, "F106–H107–O66": 141, "Ga81–O66–H107": 101}, "imaginary_wavenumber_per_cm": 80, "stiff_vibrations_per_cm": [1337, 2961, 3489], "bonded_neighbours_Å": {"O66": "H102 0.98, H107 1.01, Ga81 1.90", "Ga81": "O67 1.80, O79 1.81, O69 1.86, O66 1.90", "F106": "Ga70 1.94", "H107": "O66 1.01"}, "bader_charges_e": {"O66": -1.27, "Ga81": 1.94, "F106": -0.8, "H107": 0.69}, "gap_eV": {"r²SCAN+rVV10": 1.93, "HSE06-D3(BJ)": 3.07}, "dipole_e_Å": 0.1, "other_bonds_since_the_reactants": "Ga70–F106 formed"}, {"state": "the path's end", "is": "a minimum", "energy_eV": -1.14, "lengths_Å": {"Ga81–F106": 1.81, "O66–H107": 0.97, "F106–H107": 2.19, "O66–Ga81": 2.17}, "stiff_vibrations_per_cm": [1671, 3012, 3783], "bonded_neighbours_Å": {"O66": "H107 0.97, H102 1.00, Ga81 2.17", "Ga81": "F106 1.81, O67 1.86, O69 1.90, O79 1.91, O66 2.17", "F106": "Ga81 1.81", "H107": "O66 0.97"}, "bader_charges_e": {"O66": -1.23, "Ga81": 2.01, "F106": -0.78, "H107": 0.6}, "gap_eV": {"r²SCAN+rVV10": 1.93, "HSE06-D3(BJ)": 3.07}, "dipole_e_Å": -0.12}, {"state": "the surface after the step", "is": "a minimum", "lengths_Å": {"Ga81–F106": 1.75}, "bonded_neighbours_Å": {"Ga81": "F106 1.75, O67 1.83, O79 1.86, O69 1.88", "F106": "Ga81 1.75"}, "bader_charges_e": {"Ga81": 1.98, "F106": -0.75}, "gap_eV": {"r²SCAN+rVV10": 1.85, "HSE06-D3(BJ)": 2.99}, "band_edges_from_the_vacuum_eV": {"r²SCAN+rVV10": {"highest_filled": -6.04, "lowest_empty": -4.18}, "HSE06-D3(BJ)": {"highest_filled": -6.86, "lowest_empty": -3.86}}, "dipole_e_Å": -0.47}, {"state": "the leaving gas", "is": "a molecule of H₂O", "lengths_Å": {"O66–H107": 0.96}, "stiff_vibrations_per_cm": [1642, 3810, 3911], "bonded_neighbours_Å": {"O66": "H107 0.96, H102 0.96", "H107": "O66 0.96"}, "bader_charges_e": {"O66": -1.14, "H107": 0.57}, "homo_lumo_gap_eV": {"r²SCAN+rVV10": 7.22, "HSE06-D3(BJ)": 7.97}}]}, "structures": {"about": "Positions in Å of the reacting groups and the atoms that hold them, with the vacuum along +z. The minima and saddles are r²SCAN+rVV10's. The slab is periodic in its plane, so two bonded atoms may be printed a cell apart.", "the path's start": "O66 7.32 5.52 17.53; O67 8.26 8.09 15.97; O69 10.36 6.69 16.95; Ga70 8.44 3.35 15.16; O79 9.17 5.06 15.35; Ga81 8.57 6.39 16.48; H102 7.03 5.93 18.35; F106 8.10 3.32 17.27; H107 7.68 4.26 17.51", "the saddle": "O66 6.94 6.03 16.86; O67 8.43 7.99 15.12; O69 10.21 6.65 16.82; Ga70 8.41 3.36 15.22; O79 9.27 5.05 15.00; Ga81 8.57 6.40 15.96; H102 6.62 6.79 17.40; F106 8.07 3.89 17.06; H107 7.15 5.13 17.28", "the path's end": "O66 7.79 7.50 18.29; O67 8.32 7.86 15.48; O69 10.29 6.65 16.97; Ga70 8.41 3.40 15.02; O79 9.17 5.01 15.41; Ga81 8.46 6.35 16.57; H102 7.14 8.20 17.97; F106 7.13 5.27 17.15; H107 7.24 6.82 18.70"}, "run_times": ["search for the step's paths with the learned potential PET-MAD and D3(BJ) (107 atoms): 2,868 s on 16 vCPUs (AMD EPYC).", "starts for a second search with the learned potential PET-MAD and D3(BJ) (107 atoms): 278 s on 8 vCPUs (AMD EPYC).", "searches for saddles and their ends with a learned potential, and not DFT (107 atoms): 60 s on one shared H100.", "single points on a second search's paths with the learned potential PET-MAD and D3(BJ) (107 atoms): 195 s on 4 vCPUs (AMD EPYC).", "r²SCAN+rVV10 relaxation, with the learned potential PET-MAD choosing the steps, 13 runs (104 to 107 atoms): 38 to 109 s each on 16 vCPUs (AMD EPYC, Intel Xeon, Intel Xeon 6975P-C).", "r²SCAN+rVV10 single point, with a search for lower electronic states, 16 runs (104 to 107 atoms): 47 to 95 s each on 16 vCPUs (AMD EPYC, AMD EPYC 9755, Intel Xeon, Intel Xeon 6975P-C).", "r²SCAN+rVV10 relaxation of a molecule in the DFT code, with the learned potential PET-MAD choosing the steps, 2 runs (2 to 3 atoms): 11 to 39 s each on 8 vCPUs (AMD EPYC, Intel Xeon).", "r²SCAN+rVV10 single point of a molecule in the DFT code, with a search for lower electronic states, 2 runs (2 to 3 atoms): 17 to 22 s each on 8 vCPUs (AMD EPYC, Intel Xeon).", "r²SCAN+rVV10 search for saddles and their ends in the DFT code, with the learned potential PET-MAD choosing the steps (107 atoms): 1,452 s on 16 vCPUs (AMD EPYC).", "search for the lowest product with the learned potential PET-MAD and D3(BJ) (107 atoms): 490 s on 16 vCPUs (AMD EPYC).", "first guesses at the step's saddles with the learned potential PET-MAD and D3(BJ) (107 atoms): 224 s on 16 vCPUs (Intel Xeon).", "relaxations with a learned potential, and not DFT (104 atoms): 30 s on one shared H100.", "checks of the proposed structures with the learned potential PET-MAD and D3(BJ) (107 atoms): 35 s on 8 vCPUs (Intel Xeon).", "relaxations with the learned potential PET-MAD and D3(BJ) (104 atoms): 105 s on 8 vCPUs (AMD EPYC).", "rev-vdW-DF2 single point, with a search for lower electronic states, 2 runs (104 to 105 atoms): 49 to 62 s each on 16 vCPUs (Intel Xeon).", "RPBE single point, with a search for lower electronic states, 2 runs (104 to 105 atoms): 35 to 48 s each on 16 vCPUs (Intel Xeon).", "HSE06-D3(BJ) single point, with a search for lower electronic states, 2 runs (104 to 105 atoms): 14 to 16 s each on one H200.", "ωB97M-V single point, with a search for lower electronic states, 2 runs (104 to 105 atoms): 21 to 23 s each on one H200.", "rev-vdW-DF2 single point of a molecule in the DFT code, with a search for lower electronic states, 2 runs (2 to 3 atoms): 9 to 28 s each on 8 vCPUs (AMD EPYC, Intel Xeon).", "RPBE single point of a molecule in the DFT code, with a search for lower electronic states, 2 runs (2 to 3 atoms): 6 to 15 s each on 8 vCPUs (AMD EPYC, Intel Xeon).", "HSE06-D3(BJ) single point of a molecule in the DFT code, with a search for lower electronic states, 2 runs (2 to 3 atoms): 12 to 28 s each on 8 vCPUs (AMD EPYC, Intel Xeon).", "ωB97M-V single point of a molecule in the DFT code, with a search for lower electronic states, 2 runs (2 to 3 atoms): 30 to 77 s each on 8 vCPUs (AMD EPYC, Intel Xeon).", "rev-vdW-DF2 single points on 4 structures in the DFT code, with a search for lower electronic states (107 atoms): 288 s on 16 vCPUs (AMD EPYC 9755).", "RPBE single points on 4 structures in the DFT code, with a search for lower electronic states (107 atoms): 182 s on 16 vCPUs (AMD EPYC 9755).", "HSE06-D3(BJ) single points on 4 structures in the DFT code, with a search for lower electronic states (107 atoms): 57 s on one H100.", "ωB97M-V single points on 4 structures in the DFT code, with a search for lower electronic states (107 atoms): 102 s on one H100.", "r²SCAN+rVV10 force constants by finite differences in the DFT code, 5 runs (104 to 107 atoms): 291 to 667 s each on 16 vCPUs (AMD EPYC, AMD EPYC 9755, Intel Xeon).", "r²SCAN+rVV10 force constants by finite differences in the DFT code, 2 runs (2 to 3 atoms): 25 to 87 s each on 8 vCPUs (AMD EPYC, Intel Xeon)."]}